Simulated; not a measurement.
{"formula": "Pb(OH)I", "space_group": "Pnma", "property": "orbital make-up of the electronic states", "method": {"name": "r²SCAN, with Löwdin's projections of the states", "program": "our DFT code", "known_error": "In our tests on 61 crystals, our DFT code and VASP agreed within 0.05 eV on a centre and 1 point on a share nine times in ten, but another choice of orbitals often changes a share by 10 to 60% of itself, and typically moves a centre by 0.1 eV, or by 0.3 for an early metal's d and 0.7 for a metal's p."}, "notes": ["Our DFT code projects the states on free atoms' orbitals, made orthogonal by Löwdin's method, and our own script averages over energy, so counts and shares are approximate.", "A shell's centre is the mean energy of the middle 80% of its filled states, over all its element's atoms, and its marks are the means around their 10% and 90% points. Its count includes its share of the bonds, so a formally empty shell has one too.", "What a shell has below the lowest energy that is counted, as in the 2s bands of N, O and F, is left out, so its count can be short.", "Energies are from the valence-band top, and states are counted down to −12 eV, or −17 for Pb 6s. A shell may have gaps between its marks, so its centre is a mean and needn't be a level. Weight in a distant band can pull a mark far out, and the centre too.", "The shares of the highest filled and the lowest empty state are means over any states that are degenerate with them. Those within 0.3 eV can differ, since a flatter band nearby can outweigh that state.", "The rest of the states lies in shells that aren't named, such as most elements' outer s, or in no orbital, as between the atoms.", "These states are calculated without spin–orbit coupling, which would split I 5p and Pb 6p.", "The remaining notes are on the crystal's structure and ground state.", "The gap in r²SCAN is typically 20 to 30% too narrow, by our tests.", "With spin–orbit coupling a gap in r²SCAN is usually too narrow, so it needn't be nearer the real one than the gap without."], "structure": {"cell": {"a": 7.915, "b": 4.233, "c": 10.557}, "sites": [["Pb", "4c", 0.1803, 0.25, 0.0794], ["O", "4c", 0.3858, 0.25, 0.4656], ["H", "4c", 0.3146, 0.25, 0.3911], ["I", "4c", 0.4483, 0.25, 0.8189]], "relaxed_in": "r²SCAN", "starting_structure": "a measured one from the Crystallography Open Database"}, "values": {"filled_shells": {"Pb 6s": {"electrons_per_atom": 1.9, "centre_eV": -6.2, "lower_mark_eV": -7.7, "upper_mark_eV": -0.9}, "Pb 6p": {"electrons_per_atom": 1.2, "centre_eV": -2.92, "lower_mark_eV": -8.6, "upper_mark_eV": -1.0}, "O 2p": {"electrons_per_atom": 4.9, "centre_eV": -3.7, "lower_mark_eV": -7.1, "upper_mark_eV": -1.2}, "H 1s": {"electrons_per_atom": 0.3, "centre_eV": -6.02, "lower_mark_eV": -7.7, "upper_mark_eV": -4.6}, "I 5p": {"electrons_per_atom": 5.4, "centre_eV": -1.0, "lower_mark_eV": -2.5, "upper_mark_eV": -0.3}}, "shares_within_0.3_eV_of_the_valence_band_top_percent": {"I 5p": 87, "Pb 6s": 6, "O 2p": 5, "Pb 6p": 1, "the rest": 1}, "shares_within_0.3_eV_of_the_conduction_band_bottom_percent": {"Pb 6p": 74, "I 5p": 6, "H 1s": 3, "O 2p": 2, "the rest": 14}, "shares_of_the_highest_filled_state_percent": {"I 5p": 98, "O 2p": 1, "Pb 6p": 1}, "shares_of_the_lowest_empty_state_percent": {"Pb 6p": 78, "I 5p": 3, "O 2p": 2, "H 1s": 2, "the rest": 15}}, "ground_state": {"method": "r²SCAN", "program": "our DFT code", "energy_above_hull_meV_per_atom": 0, "magnetic_order": "none"}, "run_times": {"this_property": ["Our DFT code, r²SCAN single point with density of states (16 atoms, 72 k-points, 546-point k-mesh for the density of states): 25 s on 16 vCPUs (AMD EPYC)."]}}